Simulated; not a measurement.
{"what": "The passage of one He atom from the gas through graphene with a 16-atom hole (four rings, fused as in pyrene) whose 10 rim atoms each carry one F.", "series": ["Gases through graphene with a 16-atom hole (four rings, fused as in pyrene) whose 10 rim atoms each carry one F (the gas changes)", "He through openings in graphene (the opening changes)"], "method": "Plane-wave PAW DFT in VASP 6.6.1, with Gaussian smearing of 0.05 eV, and a correction of the energy for the cell's dipole. Structures, and every value that names no other method, are from r²SCAN+rVV10 on a shifted 2×2 k-mesh, at its own lattice constant. Structures, paths and vibrations are on quicker settings (450 eV, coarser grids and softer datasets), and the values under energies are single points at 500 eV. At each minimum and top the next lower total moment was tried too. So was the next higher, if the free guest and the empty sheet have that much, if moments were opposed, or if the gap for turning a spin was under 1.2 eV. Where a low-lying state had two or more unpaired electrons on separate atoms, one start with those opposed was tried as well. The values of HSE06+D3(BJ), rev-vdW-DF2, RPBE+D3(0) are single points at those structures, from r²SCAN+rVV10's lowest spin state and any of another total within 0.4 eV, and not their own minima or saddles. HSE06's coarse exchange grid moves a helium atom's energy with its place, so each of its values counts from the lone atom at that same place. D3 is added by the library dftd3, with no three-body term. Each value under energies includes the change that r²SCAN+rVV10 gave on a shifted 4×4 k-mesh. The periodic cell is neutral, with one guest, and the sheet free-standing, with no substrate or field. Spin is collinear, with no spin–orbit coupling. Energies are static, with no zero-point or thermal terms, except where they say so.", "search": "The learned potential PET-MAD-S 1.6 proposed the structures. It relaxed the gas from 36 random places and turns within the sheet, each at a fixed height and within 3.1 Å of the defect's middle, and from ten above it. From 1 of the lowest of those in which the gas and the sheet stayed whole, it pulled the gas out to both sides, which gave 1 whole way through. r²SCAN+rVV10 followed the lowest from end to end, by our own optimiser: each image was relaxed across the path, with a spring to its proposed place, and the saddles of any highest humps were then converged with no spring. A saddle's order was tested only in the gas's own vibrations. Minima were relaxed in r²SCAN+rVV10 with every atom free and the cell fixed. No way was tried on which the gas comes out in pieces or changes atoms with the sheet, and reactions weren't searched for, so a lower route or minimum may exist.", "lab_check": "This kind missed four of its five marks against measurements, in r²SCAN+rVV10, one of them only for want of two rates. The barriers out of bilayer silica's cage for Ar, Kr and Xe are 1% under, 11% over and 22% over those that we infer from release temperatures on Ru (Zhong et al., Adv. Funct. Mater. 29, 1806583), so their rise from Ar to Xe is 57% too steep. Ten wells on graphene are 19% deeper in all than values scaled from graphite's, and neon's twice as deep. Three wells' heights are within 4%. Of twelve measured limits on rates through perfect sheets, ten are met, and for two we have no rate. We found no measured barrier for a known vacancy, boundary or hole, so those are unchecked.", "known_errors": "The search can miss a lower path or minimum. Eight random cases were searched again, harder and from another seed: seven gave the same within 2 meV, and one a top 16% higher. In cells 1.8 times as large, three cases on graphene and h-BN had tops and wells within 7%. The other functionals are at the main one's lattice constant, so part of their spread is strain. In graphene and h-BN, RPBE gains about 0.8 eV for each Å by which the sheet's bonds lengthen in all, which can be most of a low barrier, and rev-vdW-DF2 a third of that. On the chalcogenides that turns the relaxations' noise into up to 0.01 eV, or all of helium's well. ", "definitions": "Energies count from the free, relaxed gas and the empty sheet, unless they say otherwise. The path runs from above the sheet to below it. A height is that of the gas's centre of mass over the sheet's middle plane, as that lies about the opening. A well is a minimum in which the gas is whole, and none of its atoms lies within 1.2 times their covalent radii's sum of one of the sheet's. A minimum that fails that test counts as bonded, but for a noble gas's. The energy that is simply called the well's is that of the lowest before the path's first hump, or where the faces are alike, of any deeper one after its last, whose mirror image would come first. One within the opening is any between the first and last humps, and can lie outside the sheet. The contacts are the shortest, and the tightest for the atoms' covalent radii, and needn't be whole shells. An element's widening is the mean move, away from the gas and within the sheet's plane, of its atom that is nearest to the gas and any up to 0.3 Å further.", "empty_sheet": {"cell": "C112F10", "lattice_constant_A": 2.456, "faces_are_alike": true, "widest_straight_channel_radius_to_the_nuclei_A": 2.82, "buckling_A": 1.07, "cell_moment_muB": {"HSE06+D3(BJ)": 0.95, "rev-vdW-DF2": 0.0, "RPBE+D3(0)": 0.02}, "about_the_moments": "On so coarse a k-mesh a hybrid can give a sheet with little or no gap a false moment.", "about": "This is the lowest form that was found from starts near the plain cut. One whose atoms have hopped to other sites could be lower.", "largest_move_as_the_opening_relaxed_A": 1.67}, "free_gas": {"moment_muB": 0}, "outcome": "In r²SCAN+rVV10 the path's images show no hump of over 0.02 eV, so no saddle was climbed.", "energies": {"well_over_the_free_gas_eV": {"r²SCAN+rVV10": -0.021, "HSE06+D3(BJ)": -0.029, "rev-vdW-DF2": -0.03, "RPBE+D3(0)": -0.042}}, "well": {"height_A": 0.19, "from_the_axis_A": 0.14, "closest_contacts_A": ["He to F 2.95", "He to F 2.95", "He to F 2.98", "He to F 2.99"], "bader_charge_e": 0.0, "largest_move_of_a_sheet_atom_A": 0.01, "cell_moment_muB": {"HSE06+D3(BJ)": 0.94, "rev-vdW-DF2": 0.0, "RPBE+D3(0)": 0.01}, "about_the_moments": "On so coarse a k-mesh a hybrid can give a sheet with little or no gap a false moment."}, "path": {"about": "In r²SCAN+rVV10 on the quicker settings and the coarser mesh, with the smearing's entropy. Here energies count from the first image, in which the gas is already near the sheet, at about +0.00 eV from the free gas. The images include the saddles that were climbed. The others are only roughly relaxed, on springs, and can lie a few per cent over those. Of two humps that mirror each other only one was climbed.", "images_height_A": [4.01, 3.48, 2.94, 2.41, 1.87, 1.34, 0.8, 0.27, -0.27, -0.8, -1.34, -1.87, -2.41, -2.94, -3.48, -4.01], "images_eV": [0.0, 0.0, 0.0, -0.01, -0.01, -0.01, -0.02, -0.02, -0.02, -0.02, -0.01, -0.01, -0.01, 0.0, 0.0, 0.0], "images_cell_moment_muB": [0.2, 0.2, 0.2, 0.2, 0.2, 0.2, 0.2, 0.2, 0.2, 0.2, 0.2, 0.2, 0.2, 0.2, 0.2, 0.2]}, "structures": {"about": "Cartesian positions in Å, from r²SCAN+rVV10, of the guest and then of 30 of the sheet's atoms about its way.", "cell": [[19.648, 0.0, 0.0], [-9.824, 17.016, 0.0], [0.0, 0.0, 14.0]], "empty": ["C -1.84 4.01 0.53", "C 1.84 -4.02 -0.53", "C 3.05 -4.62 -0.24", "C -0.60 4.66 0.37", "C 0.64 4.01 0.43", "C 4.38 -2.53 0.04", "C 4.40 0.42 -0.53", "C 5.53 -0.33 -0.24", "C 3.15 2.56 -0.45", "C 4.34 1.81 -0.38", "C 1.83 4.61 0.08", "C 3.08 3.89 -0.09", "C -4.40 -0.41 0.53", "C -3.08 -3.89 0.08", "C -1.83 -4.61 -0.08", "C -4.34 -1.81 0.37", "C -3.15 -2.56 0.44", "C -4.38 2.53 -0.05", "C -0.64 -4.01 -0.44", "C 0.60 -4.66 -0.37", "F -0.66 -2.74 -0.89", "F -2.04 -1.94 0.89", "F -3.31 0.21 1.01", "F -3.34 1.93 -0.65", "F -1.84 2.76 1.00", "F 0.66 2.74 0.88", "F 2.05 1.94 -0.90", "F 3.31 -0.21 -1.01", "F 3.34 -1.93 0.64", "F 1.84 -2.76 -1.01"], "well": ["He 0.12 -0.07 0.19", "C -1.84 4.01 0.53", "C 1.84 -4.02 -0.53", "C 3.05 -4.62 -0.24", "C -0.60 4.66 0.37", "C 0.64 4.01 0.44", "C 4.38 -2.53 0.04", "C 4.40 0.42 -0.53", "C 5.53 -0.33 -0.24", "C 3.15 2.56 -0.44", "C 4.34 1.81 -0.37", "C 1.83 4.61 0.08", "C 3.08 3.89 -0.08", "C -4.40 -0.42 0.53", "C -3.08 -3.89 0.08", "C -1.83 -4.61 -0.08", "C -4.34 -1.81 0.37", "C -3.15 -2.56 0.44", "C -4.38 2.53 -0.05", "C -0.64 -4.01 -0.44", "C 0.60 -4.66 -0.37", "F -0.66 -2.74 -0.89", "F -2.04 -1.94 0.89", "F -3.31 0.21 1.01", "F -3.34 1.93 -0.65", "F -1.83 2.76 1.01", "F 0.66 2.74 0.88", "F 2.04 1.94 -0.89", "F 3.31 -0.21 -1.01", "F 3.34 -1.93 0.64", "F 1.84 -2.76 -1.01"]}, "run_times": ["r²SCAN+rVV10 relaxations of the perfect sheet's unit in VASP, at eight lattice constants (2 atoms): 292 s on 8 vCPUs (AMD EPYC).", "starting structures, relaxed by the learned potential PET-MAD-S 1.6, 2 runs (122 atoms): 149 to 703 s each on 4 vCPUs (AMD EPYC).", "r²SCAN+rVV10 relaxation in VASP, with any trials of other spin states, 10 runs (122 to 123 atoms): 2,615 to 25,558 s each on 16 vCPUs (AMD EPYC, Intel Xeon).", "a search for resting places and paths, by the learned potential PET-MAD-S 1.6 (123 atoms): 319 s on 8 vCPUs (Intel Xeon).", "r²SCAN+rVV10 relaxation of one image across its path, in VASP, 16 runs (123 atoms): 920 to 2,533 s each on 16 vCPUs (AMD EPYC, Intel Xeon).", "single points in VASP, with any trials of other spin states, by r²SCAN+rVV10, rev-vdW-DF2, RPBE+D3(0), 2 runs (122 to 123 atoms): 38,471 to 39,121 s each on 16 vCPUs (AMD EPYC).", "single points in VASP, with any trials of other spin states, by r²SCAN+rVV10, HSE06+D3(BJ), 2 runs (122 to 123 atoms): 31,833 to 32,765 s each on 32 vCPUs (AMD EPYC).", "single points in VASP, with any trials of other spin states, by r²SCAN+rVV10, HSE06+D3(BJ), 2 runs (1 atoms): 124 to 165 s each on 8 vCPUs (AMD EPYC).", "single points in VASP, with any trials of other spin states, by r²SCAN+rVV10, rev-vdW-DF2, RPBE+D3(0) (1 atoms): 256 s on 8 vCPUs (AMD EPYC).", "single points in VASP, with any trials of other spin states, by r²SCAN+rVV10 (1 atoms): 49 s on 8 vCPUs (AMD EPYC)."]}